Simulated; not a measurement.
{"film": "amorphous InGaZnO₄", "defect": "one N in place of an O", "series": "N atoms in place of O in amorphous InGaZnO₄, from site to site", "method": "Plane-wave PAW DFT in our DFT code, at the one k-point (¼, ¼, ¼) and at the film's own fixed lattice. r²SCAN found the structures, with the middle of a smooth cutoff at 330 eV in the searches and then at 540 eV. HSE06, DD-PBE0 and HISS are single points at those structures, at 510 eV. DD-PBE0 has 1/ε∞ = 0.276 of exact exchange, by the film's calculated ε∞, and HISS is a double range-separated hybrid. An even number of electrons was relaxed without spin, and then tested for a lower magnetic state in r²SCAN, but not in the hybrids. \"HSE06, relaxed\" is no single point, but has each structure converged again in HSE06. At each charge DFT relaxed starting structures about the site. Where a first round of those gave a form of the wanted sort, with an even number of electrons, a learned potential proposed more. The lowest form of that sort was taken, which needn't be the lowest in the cell. Where hops were searched, it then settled, step by step, into any lower minimum that it reaches with its charge kept, either over less than 0.2 eV or, if that minimum is no hop away, by a way no higher than its lowest hop. The film wasn't annealed about it. At −1 it's the ion N³⁻ at the chosen O's site, or within 2.5 Å of it. At 0 that N has one hole, and at +1 it's bonded to a neighbouring O, wherever the two then lie. A lone N with two holes, or one that is bonded to several O, wasn't searched. A single hole counts as trapped if two atoms have at least 0.45 of its spin in r²SCAN, by Hirshfeld's moments. r²SCAN tends to spread a hole, and to distort the film too little about it. It may find none where a hybrid would, and the hybrids' single points may bind one too weakly. That, or a missed form, would make the correlation energy U too low. A formation energy has the Fermi level at the same method's conduction edge, counts N from ½N₂ and O from ½O₂ at rest, and has Kumagai and Oba's correction for a charge's images. A level (q/q′) is the Fermi level at which those charges' lowest forms tie. Unless they say otherwise, levels are counted from the same method's conduction edge in the perfect cell, with its atoms at rest, so a positive one is in the band. The valence edge is that cell's highest filled level, and a level under it means that the holes would rather be in the band. Two charges' forms may lie at different places, and what is calculated from both then includes the energy of that move. The edges are from a 2×2×2 mesh through Γ. Electrons that spread over more than a quarter of the atoms are the band's, and give no value. Atoms' charges and spins, lengths and harmonic wavenumbers are r²SCAN's, the last with all but the defect's own atoms held. A free energy adds the ideal gases, those atoms' modes and an O₂'s spin states, less the chosen O's three modes for each O of the film that those atoms include or replace, and no other change in the film's vibrations or edges. To see whether the glass itself had relaxed, each of r²SCAN's forms was undone and relaxed, which can miss a gain. A form one hop away wasn't, and may include one. It's the end of a hop that was recorded, and others may end lower. In, Ga and Zn count as bonded to O, F or N within 2.65, 2.35 and 2.5 Å, and to Cl within 0.35 more. Two anions are bonded within 2.1 Å, or 2.3 with Cl. A metal's count of O leaves out an added O₂. Its bond to O is broken or made if it passes that length by 0.15 Å on both sides. Coordinates are in Å from the middle of the defect's anions, or from the O that has most of a lone hole, as are a form's distances to the chosen site and to other forms. The film's change leaves out any atom that is added or taken out, with its bonds.", "film's_making": "The film is modelled by 8 cubic, periodic and stoichiometric cells of 168 atoms, with no surface and no hydrogen of their own. A learned potential cooled each from a melt, at 10 K/ps from 1,900 to 700 K, at no pressure. r²SCAN relaxed the cells to zero pressure, though a cube keeps a shear stress of about 1 GPa, and aged them: it put a vacancy (neutral, and +2) or a proton at each O, or a hydride beside each metal atom, relaxed, undid that and relaxed again, and kept any form that was over 0.04 eV lower with no O–O or metal–metal bond. A wider search can still find lower ones. A sputtered or ALD film isn't made so, and its structure may differ.", "known_errors": "At 30 sites of ten such defects in three compositions, r²SCAN's search was repeated with up to twice the starts and other random shakes. Of their 55 forms, 51 kept their energy within 0.05 eV. The other four differed by 0.3 to 0.5 eV (20 to 35% of r²SCAN's mean gap), two each way, so a search can miss a lower form. In cells four times as large, relaxed again in r²SCAN at the lower cutoff and with no new search, 55 formation energies moved by 0.13 eV, and 39 levels by 0.12 (root mean squares; both about 9% of that gap). Those of charged added O, of two holes and of two trapped electrons moved by up to 0.5. At the same structures, 16 r²SCAN levels differed in VASP by 0.04 eV, and 47 formation energies by 0.08 (root mean squares; 3 and 6% of that gap). From each method's conduction edge, 27 two-electron levels of added O, and of N, F or Cl in an O's place, lay on average 0.60 eV higher in r²SCAN than in the RPA with G₀W₀'s edge, and 0.42 higher in HSE06 (20 and 14% of G₀W₀'s gap). DD-PBE0's and HISS's differed from the RPA's by 2 and 4% of it (root mean squares).", "lab_check": "No energy or level of this defect in an amorphous film was compared with a measurement, so those and their trends with composition are unchecked. In crystals, the enthalpies of making Zn₃N₂, GaN and InN from their metals' oxides and N₂, with O₂ given off, were compared with measured ones, at 298 K and with r²SCAN's harmonic modes. HSE06's were 8% too low (0.39 eV for each N; a root mean square), which misses our bar of 0.2 eV, DD-PBE0's 8%, r²SCAN's 6% and HISS's 3%. HSE06's changes between metals were off by 22% of the measured changes, within our bar of 50%. In crystalline ZnO, the (0/−1) level's depth under the conduction edge was compared with a measured optical threshold. HSE06's was 45% too shallow (0.95 eV), which misses our bar of 0.3 eV, r²SCAN's 72%, DD-PBE0's 30% and HISS's 27%, though a threshold can overstate a level's depth. There HSE06 puts most of the neutral form's hole on N, as is observed. The level's change between oxides is unchecked. HSE06's gap of amorphous InGaZnO₄ is 21% under measured ones, and DD-PBE0's and HISS's are 8 to 9% over.", "cell": {"atoms": "In24 Ga24 Zn24 O96", "side_Å": 12.96, "film's_density_g/cm³": 5.84}, "site": "cell 4, site 130 (Ga2Zn), an O that was chosen at random, apart from its cell's others", "that_O_in_the_perfect_film": {"its_metals_(and_how_many_O_each_has)": "Ga at 1.93 Å (4 O), Zn at 1.95 Å (5 O), Ga at 1.97 Å (5 O)", "Bader_charge_e": -1.31, "electron's_potential_energy_over_the_mean_at_O_eV": 0.62, "atoms_within_3.5_Å_of_it_xyz": "O 0.00 0.00 0.00; Ga -1.16 -1.03 -1.14; Zn 1.81 0.53 -0.50; Ga -1.32 0.34 1.42; O -2.49 -0.36 0.00; O -0.69 -2.71 -0.48; O -0.15 1.62 2.34; O 2.49 -0.08 1.47; O -1.42 2.67 -0.19; O -1.14 -0.54 -2.94; Ga 1.43 0.70 2.78; O 2.67 -1.32 -1.18; O 1.67 1.01 -2.58; O -1.69 -1.31 2.43; In 1.36 -2.99 -0.82; Zn -0.04 0.97 -3.33; Zn -1.64 -2.85 1.17"}, "cell's_gap_eV": {"r²SCAN": 1.54, "HSE06": 2.65, "DD-PBE0": 3.6, "HISS": 3.55, "HSE06, relaxed": 2.73}, "calculated_static_permittivity_in_the_correction": 13.1, "charges": [{"charge": "+1", "starting_structures": "33", "it_is": "N bonded to an O", "bonds": ["O–N at 1.573 Å"], "its_anions": [{"atom": "O", "its_metals_(and_how_many_O_each_has)": "Zn at 2.00 Å (4 O), In at 2.19 Å (6 O), Zn at 2.23 Å (4 O)", "Bader_charge_e": -0.92}, {"atom": "N", "its_metals_(and_how_many_O_each_has)": "Zn at 1.92 Å (3 O), Ga at 2.02 Å (3 O), Zn at 2.02 Å (4 O)", "Bader_charge_e": -0.89}], "from_the_chosen_site_Å": 2.59, "film's_change": {"furthest_move": "O by 0.79 Å", "move_over_0.5_Å": "2 O, 1 Zn and 1 Ga", "bonds_broken": "1 Ga–O", "bonds_made": "1 Zn–O"}, "atoms_within_3.5_Å_xyz": "O 0.46 -0.03 -0.64; N -0.46 0.03 0.64; Zn -1.70 0.51 -0.88; Zn 1.01 -0.23 1.86; Ga -1.74 -1.49 0.96; Zn 1.37 1.62 -1.30; In 2.22 -1.29 -0.89; O -2.35 -1.36 -0.82; O 1.77 -2.05 1.12; O 2.19 1.30 2.13; O 0.97 -1.92 -2.70", "its_own_atoms'_wavenumbers_cm⁻¹": [710, 655, 459, 381, 319, 241], "highest_filled_Kohn–Sham_level,_where_it's_over_the_valence_edge_and_lies_at_the_defect,_from_the_conduction_edge_eV": {"r²SCAN": -1.21, "HSE06": -2.2, "DD-PBE0": -3.14, "HISS": -3.08}, "formation_energy_eV": {"r²SCAN": 5.24, "HSE06": 5.37, "DD-PBE0": 5.79, "HISS": 5.85}, "of_which_the_images'_correction_in_r²SCAN_eV": 0.1, "to_add_for_a_free_energy_eV": {"against": "1 bar of N₂ and 0.2 bar of O₂", "100 °C": -0.06}}, {"charge": "0", "starting_structures": "7, of which 1 shared their charge with a band, or had no bond to hold it", "its_anions": [{"atom": "N", "its_metals_(and_how_many_O_each_has)": "Zn at 1.95 Å (4 O), Ga at 1.99 Å (4 O), Ga at 2.03 Å (4 O)", "Bader_charge_e": -1.14, "spin": 0.8}], "atoms_with_at_least_0.1_of_the_hole's_spin": [{"atom": "N", "its_metals_(and_how_many_O_each_has)": "Zn at 1.95 Å (4 O), Ga at 1.99 Å (4 O), Ga at 2.03 Å (4 O)", "Bader_charge_e": -1.14, "spin": 0.8, "is_the_defect's_own_atom": true}], "from_the_chosen_site_Å": 0.11, "film's_change": {"furthest_move": "O by 0.10 Å"}, "atoms_within_3.5_Å_xyz": "N 0.00 0.00 0.00; Zn 1.83 0.49 -0.49; Ga -1.21 -1.10 -1.13; Ga -1.34 0.24 1.50; O -2.52 -0.46 0.06; O -0.64 -2.73 -0.39; O -1.37 2.51 -0.16; O -0.17 1.56 2.44; O 2.49 -0.17 1.53; Ga 1.42 0.63 2.82; O 1.69 0.93 -2.58; O -1.18 -0.63 -2.94; O 2.68 -1.40 -1.15; O -1.71 -1.40 2.49; Zn -0.03 0.85 -3.31; In 1.38 -3.07 -0.79", "formation_energy_eV": {"r²SCAN": 4.34, "HSE06": 4.41, "DD-PBE0": 4.42, "HISS": 4.49, "HSE06, relaxed": 4.41}}, {"charge": "−1", "starting_structures": "25", "it_is": "a nitride ion", "its_anions": [{"atom": "N", "its_metals_(and_how_many_O_each_has)": "Ga at 1.92 Å (3 O), Zn at 1.97 Å (4 O), Ga at 2.03 Å (4 O), Zn at 2.05 Å (3 O)", "Bader_charge_e": -1.6}], "from_the_chosen_site_Å": 0.64, "film's_change": {"furthest_move": "Zn by 1.27 Å", "move_over_0.5_Å": "1 Zn and 1 O", "bonds_broken": "1 In–O and 2 Zn–O"}, "atoms_within_3.5_Å_xyz": "N 0.00 0.00 0.00; Ga -0.92 -1.32 -1.06; Zn 1.91 -0.12 -0.46; Ga -1.29 -0.29 1.54; Zn 0.08 1.92 0.71; O -2.44 -1.02 0.01; O -0.07 0.91 2.52; O -1.65 2.52 -0.03; O -0.45 -3.00 -0.38; O 2.56 -0.77 1.52; O 1.78 0.37 -2.61; Ga 1.52 -0.02 2.87; O -1.09 -1.14 -2.91; Zn 0.04 0.37 -3.32; In -3.22 1.09 -0.17; O 3.19 1.41 -0.16", "its_own_atoms'_wavenumbers_cm⁻¹": [650, 568, 342], "highest_filled_Kohn–Sham_level,_where_it's_over_the_valence_edge_and_lies_at_the_defect,_from_the_conduction_edge_eV": {"r²SCAN": -0.67, "HSE06": -1.59, "DD-PBE0": -2.51, "HISS": -2.38, "HSE06, relaxed": -1.6}, "formation_energy_eV": {"r²SCAN": 4.34, "HSE06": 4.1, "DD-PBE0": 3.72, "HISS": 3.9, "HSE06, relaxed": 4.06}, "of_which_the_images'_correction_in_r²SCAN_eV": 0.09, "to_add_for_a_free_energy_eV": {"against": "1 bar of N₂ and 0.2 bar of O₂", "100 °C": -0.05}}], "between_the_charges'_forms_in_r²SCAN_Å": {"+1 and 0": 2.5, "+1 and −1": 2.5, "0 and −1": 0.5}, "levels_from_the_conduction_edge_eV": {"(+1/−1)": {"r²SCAN": -0.45, "HSE06": -0.64, "DD-PBE0": -1.03, "HISS": -0.98}, "(+1/0)": {"r²SCAN": -0.9, "HSE06": -0.96, "DD-PBE0": -1.37, "HISS": -1.36}, "(0/−1)": {"r²SCAN": 0.01, "HSE06": -0.32, "DD-PBE0": -0.7, "HISS": -0.59, "HSE06, relaxed": -0.35}}, "those_levels_over_the_valence_edge_eV": {"(+1/−1)": {"r²SCAN": 1.1, "HSE06": 2.02, "DD-PBE0": 2.57, "HISS": 2.58}, "(+1/0)": {"r²SCAN": 0.64, "HSE06": 1.7, "DD-PBE0": 2.23, "HISS": 2.19}, "(0/−1)": {"r²SCAN": 1.55, "HSE06": 2.33, "DD-PBE0": 2.9, "HISS": 2.97, "HSE06, relaxed": 2.38}}, "correlation_energy_U,_the_second_electron's_level_less_the_first's_eV": {"r²SCAN": 0.91, "HSE06": 0.64, "DD-PBE0": 0.67, "HISS": 0.78}, "stablest_of_these_charges_at_the_conduction_edge,_before_any_hop": {"r²SCAN": "0", "HSE06": "−1", "DD-PBE0": "−1", "HISS": "−1"}, "those_methods_agree_on_it": false, "formation_energy_of_this_site's_bare_vacancy,_before_any_settling_elsewhere,_by_charge_eV": {"+2": {"r²SCAN": 2.13, "HSE06": 2.28, "DD-PBE0": 3.09, "HISS": 3.11, "HSE06, relaxed": 2.33}, "0": {"r²SCAN": 3.6, "HSE06": 3.41, "DD-PBE0": 3.46, "HISS": 3.73, "HSE06, relaxed": 3.41}}, "energy_of_filling_it_from_½N₂,_with_electrons_at_the_conduction_edge_eV": {"from charge 0 to −1": {"r²SCAN": 0.75, "HSE06": 0.69, "DD-PBE0": 0.26, "HISS": 0.17, "HSE06, relaxed": 0.66}, "from charge +2 to −1": {"r²SCAN": 2.22, "HSE06": 1.82, "DD-PBE0": 0.63, "HISS": 0.8, "HSE06, relaxed": 1.73}}, "notes": ["At charge +1, relaxing in HSE06 led to another structure, with a move of 0.5 Å, so that has no value.", "At charge +1, the film doesn't go back once the defect is undone, but in r²SCAN stays 0.10 eV over where it began."], "note_on_the_runs": "A run of rough relaxations has up to four, with the time of all and the steps of the longest.", "run_times": ["rough r²SCAN relaxations of a search, in our DFT code, 39 runs (168 atoms): 55 to 2,244 s each on 4 vCPUs (AMD EPYC, Intel Xeon).", "relaxations with a learned potential, and not DFT, 2 runs (168 atoms): 6 to 7 s each on one shared H100.", "r²SCAN relaxation and single point, in our DFT code, 4 runs (168 atoms): 175 to 951 s each on 8 vCPUs (AMD EPYC, Intel Xeon).", "single points in HSE06, DD-PBE0, HISS, with the search for lower states, in our DFT code, 3 runs (168 atoms): 45 to 104 s each on one H100.", "HSE06 relaxation and single point, in our DFT code, 3 runs (168 atoms): 30 to 46 s each on one H100.", "r²SCAN force constants by finite differences, in our DFT code, 3 runs (168 atoms): 215 to 692 s each on 8 vCPUs (AMD EPYC, Intel Xeon).", "the molecule N₂ in each method, with its modes, in our DFT code (2 atoms): 578 s on 8 vCPUs (Intel Xeon).", "the molecule O₂ in each method, in our DFT code (2 atoms): 231 s on 8 vCPUs (AMD EPYC).", "r²SCAN relaxation and single point, in our DFT code (168 atoms): 13 s on one H200.", "single points in HSE06, DD-PBE0, HISS, with the search for lower states, in our DFT code (168 atoms): 51 s on one H200.", "HSE06 relaxation and single point, in our DFT code (168 atoms): 25 s on one H200.", "single points in r²SCAN, HSE06, DD-PBE0, HISS, with the search for lower states, in our DFT code (168 atoms): 118 s on one H200.", "single points in HSE06, with the search for lower states, in our DFT code (168 atoms): 38 s on one H200."]}